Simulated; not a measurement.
{"formula": "Li2Mn3SbO8", "space_group": "P-1", "property": "Bader charges", "method": {"name": "r²SCAN+U (U = 1.7 eV on Mn), with Bader's analysis of the density", "program": "our DFT code", "known_error": "In our tests on over 100 crystals, our DFT code's and VASP's mean charges of an element differed by 0.01 e in the median, and by about 0.3 e at most, in perchlorates, where our DFT code's match a calculation with all the electrons."}, "notes": ["Sites are numbered by element in the order of the structure's list, and are given only where an element's atoms differ by 0.05 e or more.", "A Bader charge is not an oxidation state: in a salt it's usually smaller, and in an alloy it also counts how the atoms share the space.", "Our own script averages the atoms' charges, and gives any maximum of the density on a bond between two like atoms of a non-metal or metalloid to those atoms.", "The values leave out spin–orbit coupling.", "The remaining notes are on the crystal's structure and ground state.", "In our tests on oxides, the gap in r²SCAN with a U missed measured ones by 0.5 eV on average, and was about as often too wide as too narrow.", "r²SCAN+U can choose the wrong magnetic order, or give one to a crystal that really has none."], "caution": "The crystal's structure or ground state is in some doubt; see the notes after the results.", "structure": {"cell": {"a": 6.059, "b": 5.927, "c": 10.351, "alpha": 88.36, "beta": 72.46, "gamma": 61.46}, "sites": [["Li", "2i", 0.3979, 0.0421, 0.6837], ["Li", "2i", 0.3954, 0.5545, 0.1866], ["Mn", "1a", 0, 0, 0], ["Mn", "1b", 0, 0, 0.5], ["Mn", "1c", 0, 0.5, 0], ["Mn", "1g", 0, 0.5, 0.5], ["Mn", "2i", -0.0021, 0.2531, 0.2478], ["Sb", "1d", 0.5, 0, 0], ["Sb", "1h", 0.5, 0.5, 0.5], ["O", "2i", 0.1875, 0.6537, 0.8859], ["O", "2i", 0.1801, 0.1701, 0.3842], ["O", "2i", 0.2605, 0.8265, 0.6316], ["O", "2i", 0.2494, 0.1059, 0.891], ["O", "2i", 0.2409, 0.3519, 0.1174], ["O", "2i", 0.2556, 0.3717, 0.6003], ["O", "2i", 0.2569, 0.6625, 0.3902], ["O", "2i", 0.2721, 0.8805, 0.1182]], "relaxed_in": "r²SCAN+U (U = 1.7 eV on Mn)", "starting_structure": "a calculated one from the Materials Project"}, "values": {"mean_charges_e": {"Li": 0.91, "Mn": 1.82, "Sb": 3.01, "O": -1.28}, "charges_of_unlike_sites_e": {"O1": -1.21, "O2": -1.22, "O3": -1.3, "O4": -1.29, "O5": -1.28, "O6": -1.31, "O7": -1.3, "O8": -1.34}, "mean_basin_volumes_Å3": {"Li": 3.4, "Mn": 8.1, "Sb": 8.9, "O": 14.3}}, "ground_state": {"method": "r²SCAN+U", "program": "our DFT code", "energy_above_hull_meV_per_atom": 24, "magnetic_order": "ferrimagnetic", "kind_of_order_is_decided_in_this_method": false}, "notes_on_the_results": {"notes": ["The remaining notes are on the crystal's structure and ground state.", "The crystal lies 24 meV per atom above another structure of this formula, one from the Materials Project in space group P31c.", "The magnetic order is undecided, since the lowest states are too close to rank with confidence."]}, "run_times": {"this_property": ["Our DFT code, r²SCAN+U single point with Bader charges (28 atoms, 126 k-points, spin-polarised): 2.2 min on 16 vCPUs (Intel Xeon)."]}}